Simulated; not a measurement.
{"formula": "Hf3GeO8", "space_group": "I-42m", "property": "point defect", "of": {"defect": "O vacancy", "site": ["O", "8i", 0.2148, 0.2148, 0.4113]}, "method": {"name": "HSE06 supercell at one k-point, with the atoms held where r²SCAN left them after a search in PBEsol, and corrected for its size", "program": "VASP 6.6.1, with our DFT code for the band gap and the permittivities, and pydefect 0.10.1 for the correction", "known_error": "Seven anion vacancies' levels were 0.5 eV from measured ones on average."}, "notes": ["The remaining notes are on the crystal's structure and ground state.", "The gap in r²SCAN is typically 20 to 30% too narrow, by our tests."], "caution": "Some of these results are doubtful; see the notes after them.", "structure": {"cell": {"a": 4.984, "c": 10.442}, "sites": [["Hf", "2a", 0, 0, 0], ["Hf", "4d", 0, 0.5, 0.25], ["Ge", "2b", 0, 0, 0.5], ["O", "8i", 0.1966, 0.1966, 0.1599], ["O", "8i", 0.2148, 0.2148, 0.4113]], "relaxed_in": "r²SCAN", "starting_structure": "a calculated one from the Materials Project"}, "values": {"host_band_gap_eV": 6.38, "stable_charges": null, "transition_levels": [{"charges": "+2/0", "above_valence_band_eV": 3.0, "below_conduction_band_eV": 3.39}]}, "ground_state": {"method": "r²SCAN", "program": "our DFT code", "energy_above_hull_meV_per_atom": 12, "magnetic_order": "none"}, "notes_on_the_results": {"notes": ["Charges from +2 to −4 were calculated, in a supercell of 60 atoms whose images lie 9.5 Å apart. There, at one mean-value k-point, away from Γ, VASP relaxed 21 defect structures with PBEsol, and then, with r²SCAN, the best at each charge that the defect held. A relaxation stops, often at its first step in the second functional, once it is predicted to gain under 4 meV more in the first or 8 meV in the second, and that gain is counted. One that runs out of steps may have up to 50 meV left. The size correction (after Kumagai and Oba) uses a static permittivity of 15 to 26 by axis. Of two sites it is on the one that is lowest at a charge of +2, by 0.35 eV in PBEsol. Its other charges were started only there, and on another site its levels may differ.", "VASP then ran HSE06 on seven of the defect's structures and on the perfect cell, with the atoms held. Those are the states that were stable in r²SCAN or might become so, and the hybrid hasn't tested any other charge. The valence-band top is the perfect cell's highest level, moved by r²SCAN's step from its k-point to the true top, and the gap of 6.4 eV is HSE06's by our DFT code. These values leave out spin–orbit coupling, which narrows the ground state's gap by 0.04 eV.", "The study in r²SCAN has these doubts. The closed shell at a charge of −2 came out unstable beside a stable open one, from whose structure it wasn't started. So a lower form or spin of it may have been missed, and its energy and levels aren't settled. A charge more negative than −2 would be unusual for this defect, and isn't counted. Whether a charge more negative than −2 is stable isn't known, since that turns on an energy that this method can't give. The hybrid ran only on its structures, so a level beside a charge of −2 and −3 isn't settled here either.", "As the Fermi level rises through the gap, the defect's charge seems to go from +2 to 0, then −3, then −4. (+2/0) lies 3.00 eV above the valence-band top and 3.39 eV below the conduction-band bottom. It takes more than one electron at once (negative U), and there the charge +1 lies 0.54 eV higher. (0/−3) isn't settled, and came out 5.32 eV above the valence-band top and 1.06 eV below the conduction-band bottom. It takes more than one electron at once (negative U), and there the charge −1 lies 0.37 eV higher and −2 lies 1.00 eV higher. (−3/−4) isn't settled, and came out 6.05 eV above the valence-band top and 0.34 eV below the conduction-band bottom.", "Counting from the valence-band top, the study from r²SCAN's energies, in the same gap, has (+2/0) at 2.88 eV; (0/−3) at 5.31 eV; (−3/−4) at 5.94 eV. Not all of that study's levels are settled.", "At a charge of +2, its nearest Ge (at first 1.77 Å away) moves about 0.65 Å outwards. At a charge of 0, its nearest Ge (at first 1.77 Å away) moves about 0.3 Å inwards. At a charge of −3, with one unpaired electron and 56% of the atoms' spin on one Hf and one Ge, its nearest Ge (at first 1.77 Å away) moves about 0.4 Å inwards. At a charge of −4, its nearest Ge (at first 1.77 Å away) moves about 0.4 Å inwards.", "At a charge of −3 or −4 the defect has more electrons than its kind usually holds. The extra electrons may be trapped on the host's atoms beside it, and no run shows whether they would be lower if trapped far away.", "HSE06 often makes so wide a gap too narrow, by a few tenths of an eV or, in the widest, by over 2 eV, so levels may lie further from one edge or both than is given, and one just inside the true gap may be missed."]}, "run_times": {"this_property": ["Our DFT code, HSE06 single point with band energies (12 atoms, 75 k-points, bands at 6 k-points): 70 s on 16 vCPUs (AMD EPYC).", "Our DFT code, r²SCAN single point with band energies (12 atoms, 147 k-points, bands at 4 k-points): 12 s on 4 vCPUs (Intel Xeon Platinum 8259CL).", "Our DFT code, r²SCAN DFPT Γ-point phonons, permittivity and Born charges with their ground state (12 atoms, 75 k-points, further k-points of its own for the field's response): 65 s on 4 vCPUs (Intel Xeon 6975P-C).", "pydefect, finite-size charge corrections, 30 runs: 2 to 4 s each on 4 vCPUs, summing to 78 s.", "Its runs, timed or not, include those on the perfect crystal, and the semilocal search for the defect's structures."]}}